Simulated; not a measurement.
{"formula": "Ba3Bi2Te2S4", "space_group": "R-3m", "property": "surface energy and band edges", "of": {"face": "(0 0 0 1)", "termination": "Te, with Bi at 1.70 Å beneath it as cut"}, "method": {"name": "r²SCAN+rVV10 on a slab, with HSE06 for the band edges that are marked so", "program": "dft", "known_error": "In our tests on ten faces, ionisation energies were on average 0.4 eV off in HSE06 and 0.8 in r²SCAN, and up to 1.1 and 1.7 too low (MgO), and seven faces' affinities 0.3 and 0.4 eV off on average, and up to 0.9 and 1.2; the surface energy is untested."}, "notes": ["Layers, chains or molecules can stay where the learned potential left them, with forces under the limit, so the outer atoms' moves are unsure.", "The cut breaks no bond between nearest neighbours.", "The slab is bare and stoichiometric. A learned potential (PET-OMat) chose its cut and starting positions, from which r²SCAN+rVV10 relaxed it, with its middle held. A reconstruction may have been missed.", "The remaining notes are on the crystal's structure and ground state.", "The ground state's two gaps alone don't show whether spin–orbit coupling has inverted the bands.", "Without spin–orbit coupling, the gap in r²SCAN+rVV10 of a compound of Pb, Bi or Po can be far wider than the real one, as it is in PbTe and Bi₂Te₃.", "With spin–orbit coupling a gap in r²SCAN+rVV10 is usually too narrow, unless the bands are inverted, so it needn't be nearer the real one than the gap without."], "caution": "Some of these results are doubtful; see the notes after them.", "values": {"surface_energy_J_per_m2": 0.15, "cleavage_energy_meV_per_A2": 18.2, "ionisation_energy_eV": 5.55, "electron_affinity_eV": 4.62, "ionisation_energy_hse06_eV": 5.69, "electron_affinity_hse06_eV": 4.51, "gap_at_face_eV": 0.93, "tensile_surface_stress_averaged_over_directions_N_per_m": 0.2, "outer_atoms_move_out_from_slab_middle_A": {"Te": 0.0}}, "structure": {"cell": {"a": 4.408, "c": 63.337}, "sites": [["Ba", "3a", 0, 0, 0], ["Ba", "6c", 0, 0, 0.2737], ["Bi", "6c", 0, 0, 0.4491], ["Te", "6c", 0, 0, 0.1907], ["S", "6c", 0, 0, 0.0885], ["S", "6c", 0, 0, 0.3631]], "relaxed_in": "r²SCAN+rVV10", "starting_structure": "a calculated one, made by putting other elements into a structure from the Materials Project or the Crystallography Open Database and relaxing it with the learned potential PET-OMat", "slab": {"atoms": 22, "thickness_A": 42.2, "surface_cell": {"a": 4.41, "b": 4.41, "gamma": 120.0}}}, "ground_state": {"method": "r²SCAN+rVV10", "program": "dft", "energy_above_hull_meV_per_atom": 29, "magnetic_order": "none"}, "notes_on_the_results": {"notes": ["The values leave out spin–orbit coupling, which takes the crystal's gap from 0.93 to 0.20 eV, and can move both band edges. If it inverts the bands, the real face may have states that cross the gap."]}, "run_times": {"this_property": ["The learned potential PET-OMat, first guess at the structure, which DFT may not use (11 atoms): 7 s on 4 vCPUs (Intel Xeon).", "The learned potential PET-OMat, screening and relaxations of candidate slabs (at most 128 atoms, 15 faces): 4.4 min on 16 vCPUs (AMD EPYC).", "r²SCAN+rVV10 relaxation in a fixed cell (11 atoms, 25 k-points, cell with vacuum, 4 steps): 8 s on 4 vCPUs (AMD EPYC 9R45).", "r²SCAN+rVV10 single point, 2 runs (11 atoms): 10 s (49 k-points, cell with vacuum) and 11 s (98 k-points) on 4 vCPUs.", "r²SCAN+rVV10 relaxation in a fixed cell (22 atoms, 25 k-points, cell with vacuum, 2 steps): 12 s on 16 vCPUs (AMD EPYC).", "r²SCAN+rVV10 single point (22 atoms, 49 k-points, cell with vacuum): 11 s on 16 vCPUs (AMD EPYC).", "r²SCAN+rVV10 single point (11 atoms, 16 k-points, cell with vacuum): 10 s on 4 vCPUs (AMD EPYC).", "r²SCAN+rVV10 single point with band energies (22 atoms, 49 k-points, bands at 16 k-points, cell with vacuum): 16 s on 16 vCPUs (AMD EPYC).", "r²SCAN+rVV10 single point with band energies, 2 runs (11 atoms, bands at 1 k-point): 10 s (49 k-points) and 12 s (64 k-points) on 4 vCPUs (AMD EPYC).", "HSE06 single point (11 atoms, 49 k-points): 15 s on 16 vCPUs (Intel Xeon).", "HSE06 single point (11 atoms, 16 k-points, cell with vacuum): 16 s on 16 vCPUs (AMD EPYC).", "Together these used 93 vCPU-minutes."]}}